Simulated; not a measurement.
{"formula": "GaS2", "space_group": "P-1", "property": "lattice thermal conductivity", "of": {"temperature_K": 300}, "method": {"name": "the phonons' Boltzmann equation with three-phonon, four-phonon and isotope scattering, and wave-like tunnelling between branches, on forces from r²SCAN+rVV10", "program": "The DFT code, phono3py 4.13 and FourPhonon 1.3, with our own scripts for the force constants", "known_error": "In our test of r²SCAN+rVV10 near 300 K on 14 crystals of layers or chains, and none of molecules, it was typically a factor of 1.4 from the measured value, and mostly too high."}, "notes": ["The conductivity is a mean over directions, for the perfect lattice as it is at 0 K, whether or not that survives to this temperature.", "The force constants were fitted to the forces in 244 randomly displaced supercells, with Born charges found by perturbation theory with r²SCAN.", "Across weak bonds the value is the least sure: in three layered crystals, other random supercells moved it by 11 to 24%, and the ratio of the best direction to the worst by up to 37%.", "The strongest bonds set the cubic forces' share, which says little of a loosely held atom.", "The carriers' medians are weighted by the heat that each mode carries, and that of the free path needn't be the product of the other two. These medians follow whichever modes still carry the heat, so more scattering can raise them.", "The carriers' speed along a direction is only its part that way, and the figures that name no direction are of the mean.", "Branches are counted from the lowest at each wavevector.", "The phonons' mesh has 1,989 wavevectors, and a listed mode's share of the heat is that of all its equivalent wavevectors together. The modes nearest Γ also stand for the longer waves that the mesh misses, so their shares, and those of the lowest frequencies, depend on the mesh.", "Tunnelling between branches is in the conductivity, and is left out of the shares of the heat and of the medians.", "The grains' walls are taken to scatter every phonon. The values by axis within one grain have the bulk crystal's tunnelling.", "An element's sites are numbered in the order in which the structure lists them.", "Wavevectors q are in the reciprocal axes of the conventional cell.", "The remaining notes are on the crystal's structure and ground state.", "The gap in r²SCAN+rVV10 is typically 20 to 30% too narrow, by our tests."], "values": {"conductivity_W_per_m_K": 6.7, "conductivity_by_axis_W_per_m_K": {"a": 11, "b": 1.5, "c": 7.4}, "principal_conductivities_W_per_m_K": [1.2, 7.3, 12], "isotopically_pure_conductivity_W_per_m_K": 6.7, "conductivity_in_100_nm_grains_W_per_m_K": 4.6, "conductivity_by_axis_within_one_100_nm_grain_W_per_m_K": {"a": 8.1, "b": 0.98, "c": 4.8}, "frequency_below_which_heat_is_carried_in_100_nm_grains_cm-1": {"50%": 64, "90%": 147}, "percent_of_heat_by_the_lowest_three_branches_in_100_nm_grains": 64, "lattice_thermal_diffusivity_mm2_per_s": 4.0, "isochoric_heat_capacity_MJ_per_m3_K": 1.65, "heat_carriers": {"median_free_path_nm": 30, "median_speed_km_per_s": 2.5, "median_lifetime_ps": 12, "percent_of_heat_capacity_that_carries_half_the_heat": 2.6}, "heat_carriers_along_the_best_direction": {"median_speed_km_per_s": 2.1, "median_lifetime_ps": 10, "percent_of_heat_capacity_that_carries_half_the_heat": 2.4}, "heat_carriers_along_the_worst_direction": {"median_speed_km_per_s": 1.0, "median_lifetime_ps": 22, "percent_of_heat_capacity_that_carries_half_the_heat": 0.45}, "frequency_below_which_heat_is_carried_cm-1": {"50%": 55, "90%": 123}, "percent_of_heat_by_frequency_cm-1": {"0 to 20": 7, "20 to 40": 28, "40 to 60": 22, "60 to 80": 15, "80 to 100": 13, "100 to 120": 5, "120 to 140": 3, "140 to 160": 2, "160 to 180": 3, "over 180": 3}, "percent_of_heat_by_branch": {"1": 20, "2": 27, "3": 26, "4": 8, "5": 8, "6": 2, "7 to 18": 8}, "modes_that_carry_the_most_heat": [{"branch": 3, "at": "q = (0, 0, 1/9)", "equivalent_wavevectors": 2, "frequency_cm-1": 28, "speed_km_per_s": 5.6, "lifetime_ps": 57, "percent_of_heat": 1.6}, {"branch": 2, "at": "q = (1/17, 0, −1/9)", "equivalent_wavevectors": 2, "frequency_cm-1": 22, "speed_km_per_s": 4.6, "lifetime_ps": 70, "percent_of_heat": 1.3}, {"branch": 3, "at": "q = (1/17, 0, 0)", "equivalent_wavevectors": 2, "frequency_cm-1": 28, "speed_km_per_s": 5.0, "lifetime_ps": 52, "percent_of_heat": 1.3}, {"branch": 3, "at": "q = (0, 1/13, −1/9)", "equivalent_wavevectors": 2, "frequency_cm-1": 30, "speed_km_per_s": 5.2, "lifetime_ps": 47, "percent_of_heat": 1.1}, {"branch": 3, "at": "q = (1/17, 0, −1/9)", "equivalent_wavevectors": 2, "frequency_cm-1": 29, "speed_km_per_s": 4.8, "lifetime_ps": 54, "percent_of_heat": 1.1}, {"branch": 2, "at": "q = (1/17, 0, 0)", "equivalent_wavevectors": 2, "frequency_cm-1": 14, "speed_km_per_s": 3.3, "lifetime_ps": 83, "percent_of_heat": 0.9}, {"branch": 3, "at": "q = (1/17, −1/13, 0)", "equivalent_wavevectors": 2, "frequency_cm-1": 29, "speed_km_per_s": 4.8, "lifetime_ps": 45, "percent_of_heat": 0.9}, {"branch": 3, "at": "q = (1/17, −1/13, 1/9)", "equivalent_wavevectors": 2, "frequency_cm-1": 39, "speed_km_per_s": 5.1, "lifetime_ps": 38, "percent_of_heat": 0.7}], "heat_capacity_weighted_anharmonic_linewidth_percent_of_frequency": 1.7, "cubic_forces_at_classical_thermal_displacements_percent_of_harmonic": 18, "four_phonon_percent_of_heat_carrying_phonons_scattering": 15, "tunnelling_percent_of_conductivity": 1}, "structure": {"cell": {"a": 3.68, "b": 5.008, "c": 7.489, "alpha": 101.25, "beta": 96.86, "gamma": 96.01}, "sites": [["Ga", "2i", 0.21, 0.4938, 0.3301], ["S", "2i", 0.1502, 0.6793, 0.0863], ["S", "2i", 0.3166, 0.775, 0.6267]], "relaxed_in": "r²SCAN+rVV10", "starting_structure": "a calculated one from the Alexandria database"}, "ground_state": {"method": "r²SCAN+rVV10", "program": "dft", "energy_above_hull_meV_per_atom": 118, "magnetic_order": "none"}, "notes_on_the_results": {"notes": ["The direction of the lowest principal value lies 2° from the normal to a and c.", "The conductivity would be 24% higher without four-phonon scattering, and 7% lower in the relaxation-time approximation.", "Our own correction for the longest sound waves, which phono3py's mesh samples poorly, gives 8% of the conductivity.", "By the fitted force constants, the lowest optical mode at Γ is 58 cm⁻¹, moving the atoms mostly along a, with 80% of its kinetic energy on S (76% on S1) and 20% on Ga; and the lowest mode of the waves that double the cell, at q = (0, 1/2, 0), is 24 cm⁻¹, with 66% of its kinetic energy on Ga and 34% on S (28% on S2). Under 40 cm⁻¹ the fit can be off by tens of cm⁻¹, and can hide a weak instability.", "A separate calculation of its harmonic spectrum, by frozen waves, found no imaginary mode at its own wavevectors."]}, "run_times": {"this_property": ["Drawing of randomly displaced supercells: 2 s on 4 vCPUs (AMD EPYC).", "r²SCAN+rVV10 single point, 168 runs: from 6 s (18 atoms, 12 k-points) to 25 s (30 atoms, 2×2×2 k-mesh) on 4 vCPUs (AMD EPYC), summing to 36 min.", "r²SCAN+rVV10 single point, 80 runs: from 5 s (24 atoms, 16 k-points) to 17 s (30 atoms, 15 k-points) on 16 vCPUs, summing to 13 min.", "r²SCAN DFPT permittivity and Born charges with their ground state (6 atoms, 192 k-points, further k-points of its own for the field's response): 75 s on 16 vCPUs (Intel Xeon).", "phono3py and FourPhonon, phonon Boltzmann transport with three-phonon scattering and randomly sampled four-phonon processes, after a fit of force constants to given forces (6 atoms, 1,989 three-phonon q-points): 9.0 min on 16 vCPUs (Intel Xeon).", "Together these used 8.5 vCPU-hours."]}}